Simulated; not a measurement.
{"formula": "Zr3MnB7", "space_group": "Cmcm", "property": "magnetocrystalline anisotropy and orbital moments", "method": {"name": "r²SCAN with spin–orbit coupling, in the projected form, by second variation, summed by tetrahedra", "program": "dft", "known_error": "On 20 ferromagnetic metals in our tests, given their measured structures and orders, it had the measured easy direction for 16 and the anisotropy constant within a factor of two for 10, but another order can reverse its sign. r²SCAN has no unique form for spins that can tilt. On 60 random magnets with small cells, in the DFT code but with smearing, older PAW data and coarser k-meshes, the spin–orbit part in its multicollinear form, which we trust less, differed from the projected form's by a median of 21%, and had the other sign for 6. In the projected form, second variation came within 10% of self-consistent runs for 56 of the 58 of those that had both."}, "notes": ["The anisotropy is for 0 K, and includes the dipolar energy. We haven't tested the orbital moments against measurements.", "The remaining notes are on the crystal's structure and ground state.", "r²SCAN can give a metal moments that are too large, or that the real one lacks, and can choose the wrong order."], "caution": "The crystal's structure or ground state is in some doubt; see the notes after the results.", "structure": {"cell": {"a": 3.272, "b": 14.951, "c": 9.043}, "sites": [["Zr", "4c", 0, 0.2464, 0.25], ["Zr", "8f", 0, 0.1065, 0.5554], ["Mn", "4c", 0, 0.0495, 0.25], ["B", "4c", 0, 0.4454, 0.25], ["B", "8f", 0, 0.2734, 0.5323], ["B", "8f", 0, 0.3678, 0.6515], ["B", "8f", 0, 0.4828, 0.5932]], "relaxed_in": "r²SCAN", "starting_structure": "a calculated one from the Alexandria database"}, "values": {"anisotropy_constant_MJ_per_m3": 0.27, "anisotropy_energy_meV_per_magnetic_atom": 0.19, "easy_axis": "a", "hard_axis": "c", "direction_is_clear_of_the_k_point_error": true, "spin_magnetisation_T": 0.18, "orbital_moments_μB": {"spins along a": {"Mn": 0.032}, "spins along b": {"Mn": 0.011}}}, "ground_state": {"method": "r²SCAN", "program": "dft", "energy_above_hull_meV_per_atom": 73, "magnetic_order": "ferromagnetic", "kind_of_order_is_decided_in_this_method": false}, "notes_on_the_results": {"notes": ["Spin–orbit coupling is added to the collinear state by second variation. In r²SCAN the spin moments within atomic spheres are Mn 1.79 μB.", "The easiest direction is a. Spins along b cost 0.189 meV per magnetic atom more, and along c, the hardest, 0.233. The barrier between the first two is K = 0.273 MJ/m³, to within about 0.004 from the k-points and how they are summed.", "In meV per magnetic atom, the energy along b less that along a is made of +0.169 from spin–orbit coupling in second variation with smearing, +0.003 from removing the smearing and +0.017 from the dipolar fields between the atoms (without a sample's shape). Half the change in each element's spin–orbit energy is Zr +0.079, Mn +0.092, B +0.001. That splits what two elements cause together equally between them, and would add up to the first part if second order were exact.", "Orbital moments are means over a site's atoms, projected on orthogonalised (Löwdin) atomic orbitals, in second variation, and positive where parallel to the atom's spin.", "The anisotropy field 2|K|/M would be 3.83 T and the hardness 3.27, but no field, magnetic hardness or energy product is given as a value where μ₀M is under 0.2 T.", "The dipolar part is summed over the spin density of the run without spin–orbit coupling. It leaves out each atom's field on itself, taking an atom to be all the points that lie nearest to it. With touching spheres as the atoms, it would be +0.016 meV per magnetic atom, in place of +0.017.", "In its projected form, r²SCAN sees the spin density only along the direction that is being tested, so a tilt of the spins away from that direction has no exchange field.", "The finest k-mesh has 1,536 points. The directions' energies are summed on it by tetrahedra, which have no smearing but converge more slowly with the k-mesh. The density, the spin and orbital moments and the elements' shares have a Gaussian smearing of 0.1 eV. The PAW data and the cutoff, of 528 eV, are the defaults of the DFT code.", "The remaining notes are on the crystal's structure and ground state.", "The magnetic order is undecided, since the lowest states are too close to rank with confidence."]}, "run_times": {"this_property": ["r²SCAN single point (22 atoms, 192 k-points, spin-polarised): 39 s on 4 vCPUs (Intel Xeon).", "NumPy and SciPy, dipolar sum over the spin density: 16 s on 4 vCPUs (Intel Xeon).", "r²SCAN single point with force-theorem magnetic anisotropy, continued from the converged state, 2 runs (22 atoms, 192 k-points, spin-polarised): 1.8 min and 6.3 min (1,536-point k-mesh for the non-self-consistent bands) on 4 vCPUs (Intel Xeon).", "Together these used 36 vCPU-minutes."]}}